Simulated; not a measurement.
{"material": "amorphous Si₈₃Ba₁₇ oxide", "family": "silicate glasses and oxynitrides", "design": {"base": "Si", "second": "Ba", "second_percent": 17, "third": null, "third_percent": 0, "fourth": null, "fourth_percent": 0, "nitrogen": 0}, "nominal_atomic_percent": {"Ba": 6.01, "O": 64.66, "Si": 29.33}, "method": "One cell of this glass, which learned potentials quenched from the melt and DFT then relaxed. One cell's values scatter about the glass's. Springs kept the hot anions from pairing. So fast a quench leaves more disorder than a real glass has, and the composition may really crystallise or unmix. VASP then calculated the cells in r²SCAN+rVV10 at one k-point, without spin. A cell counts as relaxed if no force is over 0.15 eV/Å. A learned potential proposes how the ions follow a strain or a field, and directions in which it slides are pinned. That can leave one cell's modulus a fifth too high. The moduli are Voigt's averages, an upper bound. Neighbours are counted within 1.32 times the cation's usual distance to its three nearest anions, and their means are over the cations. The mean bond length averages each kind of bond's median. The formation energy is from the elements' crystals and molecules, whose runs had their own cutoff and k-meshes, with no correction. The electrons' responses are plain r²SCAN's. The spectrum is of independent electrons on a finer mesh, with the empty bands raised by HSE06's shift. Tauc's line is fitted where α is 30,000 to 200,000 per cm, and no gap is given where it ends well below the cells' lowest transitions. The index is at 633 nm, from ε∞ in a finite field, with that spectrum's dispersion.", "check_against_measurements": {"summary": "Against measurements on dense films and bulk glasses of oxides and oxynitrides, this method's mean error, and its root-mean-square error in a change, were: density 1% low and 5% (45 cases); Young's modulus 18% low and 21% (29 cases); index 1% high and 3% (34 cases); dielectric constant κ 3% low and 37% (76 cases); Tauc gap 13% low and 23% (31 cases, and 1 with no value). Over amorphous materials of all sorts, they were 1% high and 2% for 50 bond lengths, and 1% high and 13% for 53 coordination numbers. No formation energy or thermal conductivity was compared.", "properties": {"density": {"bar": "met", "least_change_taken_as_resolved": "12%"}, "Young's modulus": {"bar": "missed, with an error in a change of 21% (23% among films), against a bar of 11% and 64% for predicting no change", "least_change_taken_as_resolved": "26%"}, "refractive index": {"bar": "missed, with an error in a change of 4.1% among films, against a bar of 3.5% and 19% for predicting no change", "least_change_taken_as_resolved": "7%"}, "dielectric constant κ": {"bar": "missed, with an error in a change of 37% (45% among films), against a bar of 15% and 90% for predicting no change", "least_change_taken_as_resolved": "45%"}, "Tauc gap": {"bar": "missed, with an error in a change of 23%, against a bar of 9% and 39% for predicting no change", "least_change_taken_as_resolved": "26%"}, "mean bond length": {"bar": "missed, with an error in a change of 2.7% among films, against a bar of 2% and 22% for predicting no change", "least_change_taken_as_resolved": "4%"}, "mean coordination number": {"bar": "missed, with an error in a change of 13% (15% among films), against a bar of 10% and 69% for predicting no change", "least_change_taken_as_resolved": "17%"}}}, "atoms_in_the_cell": {"Ba": 6, "O": 64, "Si": 29}, "density_g_per_cm3": 2.841, "youngs_modulus_gpa": 45.545, "mean_coordination": 4.429, "mean_bond_length_angstrom": 1.949, "formation_energy_ev_per_atom": -3.023, "static_dielectric_constant": 5.991, "refractive_index": 1.527, "tauc_gap_ev": 6.499, "bulk_modulus_gpa": 23.934, "shear_modulus_gpa": 19.252, "electronic_dielectric_constant": 2.301, "hse06_gap_between_levels_at_gamma_ev": 5.374, "failures": [], "structure_from_the_learned_potential": {"cubic_cell_side_angstrom": 11.712, "positions_angstrom": {"Ba": [[7.138, 8.36, 1.574], [5.983, 0.989, 9.468], [10.842, 4.875, 0.616], [2.152, 2.19, 8.292], [4.891, 6.948, 8.906], [9.764, 6.436, 4.208]], "O": [[2.758, 8.214, 10.682], [0.831, 2.058, 5.464], [3.125, 5.619, 2.163], [3.58, 9.39, 6.625], [8.465, 10.142, 6.113], [7.903, 6.265, 8.844], [10.554, 11.264, 0.287], [4.789, 2.624, 7.882], [4.0, 8.786, 4.017], [11.071, 11.621, 6.137], [1.579, 8.949, 2.769], [3.509, 0.918, 9.969], [10.342, 1.476, 4.098], [9.555, 8.424, 8.848], [5.194, 0.979, 3.38], [7.996, 10.446, 0.782], [5.792, 2.527, 5.409], [5.328, 8.516, 10.99], [7.136, 8.509, 7.641], [1.624, 4.081, 3.97], [1.211, 11.308, 10.65], [3.606, 11.574, 5.227], [0.949, 3.442, 1.306], [11.609, 9.272, 7.425], [2.176, 11.568, 7.518], [2.128, 3.474, 10.713], [6.425, 3.339, 2.982], [5.63, 5.253, 1.4], [10.24, 2.36, 6.554], [8.269, 8.424, 4.025], [3.759, 5.506, 11.294], [10.721, 10.632, 9.473], [10.614, 9.245, 5.037], [2.656, 1.664, 3.57], [5.006, 4.832, 6.347], [3.085, 5.129, 8.782], [1.397, 10.124, 5.424], [0.933, 6.453, 3.224], [3.873, 8.642, 1.464], [2.324, 1.216, 0.563], [5.792, 5.721, 3.969], [8.018, 5.524, 2.522], [9.098, 10.911, 3.667], [10.679, 7.839, 2.389], [10.998, 1.416, 10.178], [0.223, 8.294, 9.903], [10.065, 4.454, 8.256], [3.212, 3.007, 5.798], [8.095, 4.036, 7.035], [3.569, 10.579, 11.541], [4.997, 7.325, 5.965], [9.107, 6.674, 6.868], [9.439, 3.45, 11.031], [8.832, 2.102, 8.798], [6.561, 11.096, 7.799], [1.257, 5.966, 10.514], [9.038, 1.028, 1.833], [3.696, 3.35, 1.08], [5.982, 9.694, 5.56], [7.72, 1.383, 4.119], [0.872, 7.544, 0.704], [3.319, 10.947, 2.696], [8.519, 0.896, 11.017], [3.207, 5.967, 4.699]], "Si": [[3.94, 9.005, 11.562], [9.334, 3.073, 7.635], [2.228, 5.509, 3.492], [2.566, 4.983, 10.252], [4.084, 4.915, 1.068], [7.003, 9.996, 6.805], [2.201, 2.83, 0.576], [11.614, 10.082, 6.013], [1.29, 7.561, 10.87], [3.147, 9.343, 2.744], [11.064, 1.399, 5.531], [2.665, 10.741, 6.3], [4.749, 5.92, 5.184], [6.56, 4.937, 2.727], [9.046, 9.646, 4.661], [4.743, 3.208, 6.433], [11.346, 11.586, 10.626], [2.696, 0.159, 11.084], [9.037, 0.777, 3.414], [8.42, 7.665, 8.05], [11.008, 9.169, 8.911], [0.534, 7.796, 2.283], [3.704, 0.426, 3.715], [2.096, 2.704, 4.661], [4.618, 8.849, 5.509], [6.267, 2.057, 3.953], [8.767, 5.333, 7.784], [8.974, 11.654, 0.593], [9.473, 2.05, 10.344]]}}, "structure_relaxed_by_dft": {"cubic_cell_side_angstrom": 11.588, "positions_angstrom": {"Ba": [[7.157, 8.241, 1.533], [5.975, 0.955, 9.459], [10.637, 4.894, 0.691], [2.133, 2.151, 8.251], [4.702, 6.903, 8.711], [9.695, 6.231, 4.202]], "O": [[2.697, 8.124, 10.536], [0.872, 1.981, 5.44], [3.1, 5.591, 2.167], [3.661, 9.237, 6.621], [8.459, 9.951, 6.051], [7.672, 6.23, 8.691], [10.476, 11.239, 0.263], [4.813, 2.6, 7.887], [3.926, 8.668, 3.991], [10.98, 11.457, 6.115], [1.495, 8.913, 2.761], [3.521, 1.011, 9.99], [10.345, 1.315, 3.968], [9.336, 8.348, 8.844], [5.245, 0.863, 3.38], [7.916, 10.336, 0.615], [5.741, 2.524, 5.349], [5.273, 8.404, 10.854], [6.936, 8.575, 7.612], [1.628, 4.059, 4.004], [1.214, 11.22, 10.449], [3.59, 11.434, 5.232], [0.863, 3.437, 1.422], [11.413, 9.082, 7.371], [2.218, 11.363, 7.567], [1.98, 3.418, 10.666], [6.44, 3.204, 2.895], [5.584, 5.139, 1.343], [10.086, 2.367, 6.334], [8.194, 8.198, 4.003], [3.656, 5.432, 11.165], [10.549, 10.587, 9.325], [10.571, 9.096, 4.918], [2.744, 1.69, 3.568], [5.017, 4.808, 6.355], [2.957, 4.977, 8.662], [1.443, 9.931, 5.458], [0.929, 6.426, 3.284], [3.781, 8.502, 1.451], [2.175, 1.171, 0.64], [5.803, 5.559, 3.905], [8.012, 5.395, 2.407], [8.958, 10.682, 3.548], [10.504, 7.687, 2.335], [10.918, 1.492, 9.992], [0.116, 8.253, 9.899], [9.912, 4.497, 8.012], [3.207, 2.993, 5.834], [7.927, 4.046, 6.827], [3.513, 10.462, 11.452], [5.129, 7.26, 5.845], [8.889, 6.731, 6.745], [9.339, 3.55, 10.787], [8.733, 2.13, 8.605], [6.573, 11.231, 7.538], [1.161, 5.906, 10.372], [8.857, 1.012, 1.803], [3.596, 3.294, 1.117], [5.966, 9.688, 5.399], [7.737, 1.337, 4.189], [0.895, 7.423, 0.746], [3.291, 10.835, 2.686], [8.458, 0.98, 10.847], [3.24, 5.922, 4.701]], "Si": [[3.884, 8.887, 11.436], [9.187, 3.094, 7.417], [2.23, 5.479, 3.513], [2.451, 4.894, 10.145], [4.016, 4.851, 1.057], [6.955, 10.008, 6.673], [2.077, 2.79, 0.654], [11.509, 9.911, 5.975], [1.228, 7.484, 10.771], [3.081, 9.238, 2.723], [10.977, 1.332, 5.447], [2.701, 10.572, 6.325], [4.8, 5.84, 5.133], [6.552, 4.802, 2.637], [8.984, 9.441, 4.583], [4.75, 3.183, 6.44], [11.235, 11.534, 10.451], [2.658, 0.181, 11.015], [8.966, 0.687, 3.365], [8.199, 7.673, 7.967], [10.795, 9.083, 8.854], [0.492, 7.718, 2.295], [3.728, 0.402, 3.72], [2.126, 2.68, 4.673], [4.655, 8.763, 5.426], [6.278, 1.983, 3.945], [8.566, 5.349, 7.608], [8.876, 11.572, 0.519], [9.39, 2.129, 10.141]]}}, "run_times": ["melt and quench on the learned potential PET-MAD-S 1.6 (with VASP's single points, to correct its pressure), 6 runs (99 atoms): 6,414 to 7,757 s each on 4 vCPUs (AMD EPYC).", "r²SCAN+rVV10 relaxation in VASP, 6 runs (99 atoms): 359 to 2,047 s each on 16 vCPUs (AMD EPYC, Intel Xeon).", "r²SCAN response to a field in VASP, 4 runs (99 atoms): 1,266 to 3,124 s each on 16 vCPUs (AMD EPYC, Intel Xeon).", "r²SCAN response to a field in VASP (again, by damped steps, as the Born charges had missed their sum rule), 3 runs (99 atoms): 2,363 to 4,620 s each on 16 vCPUs (AMD EPYC).", "r²SCAN+rVV10 force constants in VASP, 4 runs (99 atoms): 563 to 1,039 s each on 16 vCPUs (AMD EPYC).", "r²SCAN+rVV10 elastic constants in VASP, 6 runs (99 atoms): 1,166 to 1,891 s each on 16 vCPUs (AMD EPYC).", "HSE06 levels in VASP, 4 runs (99 atoms): 195 to 271 s each on 16 vCPUs (AMD EPYC, Intel Xeon).", "r²SCAN optical spectrum in VASP, 4 runs (99 atoms): 754 to 1,444 s each on 16 vCPUs (AMD EPYC)."]}